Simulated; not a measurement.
{"formula": "K6ZnP5", "space_group": "Pmmn", "property": "electric field gradients and quadrupole couplings", "method": {"name": "r²SCAN+rVV10", "program": "dft", "known_error": "In our tests on 74 crystals, 83 quadrupole couplings of various elements lay typically 10% from the measured ones, and within 25% four times in five, though small ones can be far off."}, "notes": ["The gradients are for atoms at rest. Vzz is the tensor's principal value of largest size. A coupling is the size of eQVzz/h, for the isotope's tabulated quadrupole moment Q (Stone, IAEA, INDC(NDS)-0833, 2021). A site's number counts its element's sites in the structure's order."], "caution": "Some of these results are doubtful; see the notes after them.", "structure": {"origin_choice": 2, "cell": {"a": 5.123, "b": 13.154, "c": 10.235}, "sites": [["K", "2a", 0.25, 0.25, 0.1216], ["K", "2a", 0.25, 0.25, 0.764], ["K", "4e", 0.25, 0.1045, 0.4499], ["K", "4e", 0.25, 0.5236, 0.8303], ["Zn", "2b", 0.25, 0.75, 0.4426], ["P", "2b", 0.25, 0.75, 0.6642], ["P", "4e", 0.25, 0.6086, 0.2965], ["P", "4e", 0.25, 0.6646, 0.0971]], "relaxed_in": "r²SCAN+rVV10", "starting_structure": "a guess, made by putting other elements into another crystal's structure, and relaxing or resizing it with learned potentials"}, "values": {"sites": {"K1": {"Vzz_1e21_V_per_m2": 3.0, "asymmetry": 0.34, "isotope": "39K", "quadrupole_coupling_size_MHz": 4.38, "highest_NQR_line_MHz": 2.23}, "K2": {"Vzz_1e21_V_per_m2": -3.11, "asymmetry": 0.25, "isotope": "39K", "quadrupole_coupling_size_MHz": 4.54, "highest_NQR_line_MHz": 2.29}, "K3": {"Vzz_1e21_V_per_m2": -1.2, "asymmetry": 0.51, "isotope": "39K", "quadrupole_coupling_size_MHz": 1.75, "highest_NQR_line_MHz": 0.911}, "K4": {"Vzz_1e21_V_per_m2": 0.79, "asymmetry": 0.58, "isotope": "39K", "quadrupole_coupling_size_MHz": 1.16, "highest_NQR_line_MHz": 0.61}, "Zn": {"Vzz_1e21_V_per_m2": 11.9, "asymmetry": 0.89, "Vzz_axis": "along a", "isotope": "67Zn", "quadrupole_coupling_size_MHz": 35.2, "highest_NQR_line_MHz": 9.46}, "P1": {"Vzz_1e21_V_per_m2": 3.44, "asymmetry": 0.27}, "P2": {"Vzz_1e21_V_per_m2": 7.61, "asymmetry": 0.13}, "P3": {"Vzz_1e21_V_per_m2": 7.41, "asymmetry": 0.3}}}, "ground_state": {"method": "r²SCAN+rVV10", "program": "dft", "energy_above_hull_meV_per_atom": 7, "magnetic_order": "none"}, "notes_on_the_results": {"notes": ["At K1, K2, K3, K4, P1, P2 and P3, a coarser mesh of k-points may change the gradient by up to a quarter, or by 0.04 × 10²¹ V/m² where it is small.", "Where the asymmetry is near 1, Vzz's sign and axis say little.", "The remaining notes are on the crystal's structure and ground state.", "The ground state's Fermi level lies about 0.6 eV below a gap of about 0.5 eV, with 2 holes between them for every 24 atoms."]}, "run_times": {"this_property": ["r²SCAN+rVV10 single point with electric field gradients, 2 runs (24 atoms): 18 s (280 k-points) and 24 s (144 k-points) on 16 vCPUs."]}}